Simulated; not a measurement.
{"formula": "HgIn2S4", "space_group": "Fd-3m", "property": "refractive index and optical absorption", "method": {"name": "r²SCAN by independent particles, moved to HSE06's gap, without excitons, local fields, phonons or spin–orbit coupling", "program": "dft", "known_error": "In our tests on 54 crystals with direct gaps over 1.2 eV, it missed the refractive index measured below the gap by 3% on average, while Abbe numbers were about a quarter too high, and absorption near the edge was often only half the measured."}, "notes": ["The onsets share the error of HSE06's gap. In our tests on 150 semiconductors to which it gave 1 to 4 eV, HSE06 missed the measured gap by 0.3 eV on average, and was up to about 1 eV too narrow in ionic ones."], "caution": "Some of these results are doubtful; see the notes after them.", "structure": {"origin_choice": 2, "cell": {"a": 10.943}, "sites": [["Hg", "8a", 0.125, 0.125, 0.125], ["In", "16d", 0.5, 0.5, 0.5], ["S", "32e", 0.2601, 0.2601, 0.2601]], "relaxed_in": "r²SCAN", "starting_structure": "a measured one from the Crystallography Open Database"}, "values": {"refractive_index_at_long_wavelengths": 2.67, "electronic_permittivity": 7.15, "refractive_index_at_589_nm": 2.97, "abbe_number": null, "onset_of_direct_absorption_at_1_per_μm_eV": 1.71, "onset_above_band_gap_eV": 0.29, "onset_of_direct_absorption_at_10_per_μm_eV": 2.67, "direct_absorption_at_589_nm_per_μm": 4.8, "efficiency_of_an_ideal_solar_cell_0.5_μm_thick_by_direct_absorption_percent": 22.3}, "ground_state": {"method": "r²SCAN", "program": "dft", "energy_above_hull_meV_per_atom": 0, "magnetic_order": "none"}, "notes_on_the_results": {"notes": ["Every transition is moved up by 0.50 eV, which makes the least direct gap 1.69 eV, as in HSE06. The band gap in HSE06 is 1.42 eV, and without phonons nothing is absorbed between the two.", "The transition across r²SCAN's least direct gap, at Γ, is allowed: its Kane energy 2|p|²/m is 12.41 eV, as a mean over polarisations. That is summed over the 8 transitions within about 0.03 eV of the lowest.", "Up to 9 eV, the mean ε₂, smoothed, has peaks of 6.2 at 3.8 eV, 8.1 at 5.4 eV and 12 at 6.7 eV.", "Light of 589 nm lies above the direct gap, so the index there is the real part of a complex one, which we haven't tested and which can change fast with the wavelength. The index rises by 0.0703 from 656 to 486 nm, for an Abbe number of 28.0, which doesn't count, since the crystal absorbs at or near those wavelengths.", "Sunlight (AM1.5G) offers 32.1 mA/cm² above the band gap of 1.42 eV, of which a film 500 nm thick on a mirror, with no reflection at its front, absorbs 21.8 by direct transitions. With only the radiative loss of a perfect absorber with that gap, a film's efficiency would be 22.3%.", "The remaining notes are on the crystal's structure and ground state.", "Learned potentials relaxed some other structures of this formula and put them higher, and DFT didn't calculate them, so one may still be lower.", "Without spin–orbit coupling, a narrow gap in r²SCAN of a compound of Sb, Te, Hg or Tl can be too wide as well as too narrow."]}, "run_times": {"this_property": ["HSE06 single point with band energies (14 atoms, 4×4×4 k-mesh, bands at 1 k-point): 35 s on 16 vCPUs (Intel Xeon).", "r²SCAN single point with independent-particle optics, 2 runs (14 atoms, 5×5×5 k-mesh): 18 s (1 k-point for the optics, 21 empty bands) and 3.4 min (61 empty bands) on 4 vCPUs (Intel Xeon).", "Together these used 24 vCPU-minutes."]}}